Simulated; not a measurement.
{"formula": "In2Ge2O7", "space_group": "Fd-3m", "property": "band gap", "method": {"name": "HSE06, without phonons or spin–orbit coupling, but for the values that name the coupling", "program": "dft", "known_error": "In our tests on 31 oxides and halides of Zn, Cd, Ga, In, Ge, Sn or Sb, HSE06's gap was nearly always narrower than the measured one, by 0.55 eV on average."}, "values": {"band_gap_eV": 3.09, "gap_type": "indirect", "valence_top_at": "X", "conduction_bottom_at": "Γ", "least_direct_gap_eV": 3.12, "least_direct_gap_at": "Γ", "band_gap_with_spin_orbit_eV": 3.09}, "measured": ["Measured on In2Ge2O7 (C2/m): band gap 4.43 eV."], "structure": {"origin_choice": 2, "cell": {"a": 9.738}, "sites": [["In", "16c", 0, 0, 0], ["Ge", "16d", 0.5, 0.5, 0.5], ["O", "8a", 0.125, 0.125, 0.125], ["O", "48f", 0.4214, 0.125, 0.125]], "relaxed_in": "r²SCAN", "starting_structure": "a calculated one from the Materials Project"}, "ground_state": {"method": "r²SCAN", "program": "dft", "energy_above_hull_meV_per_atom": 0, "band_gap_eV": 2.07, "magnetic_order": "none"}, "notes_on_the_results": {"notes": ["Spin–orbit coupling doesn't change the gap in r²SCAN on this structure, and so is taken not to change HSE06's."]}, "run_times": {"this_property": ["HSE06 single point with band energies (22 atoms, 4×4×4 k-mesh, bands at 1 k-point): 41 s on 16 vCPUs (AMD EPYC).", "r²SCAN+SOC single point with band energies (22 atoms, 4×4×4 k-mesh, with a search for the band edges): 2.1 min on 16 vCPUs (AMD EPYC).", "Together these used 45 vCPU-minutes.", "Of these, the runs added for a study of the band edges with spin–orbit coupling used 34 vCPU-minutes."]}}